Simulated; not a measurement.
{"formula": "CoV5(PO4)6", "space_group": "P1", "property": "relaxed structure and formation energy", "method": {"name": "r²SCAN+U (U = 2.3 eV on Co and 1 eV on V)", "program": "dft", "known_error": "On oxides and halides with a U in our tests, it missed measured formation enthalpies by 0.03 eV per atom and volumes by 1% on average. Its competing phases and elements may have used any of our builds. Put on one zero, their energies agreed within 0.13 meV per atom in nine of ten, but about one magnetic run in fifty ended in another state."}, "notes": ["A learned potential took the relaxation's first steps, and DFT finished it. No distortion of lower symmetry was looked for, except any that an order of spins or orbitals brings, so the crystal may be unstable against one.", "The hull is built from a list of measured and predicted phases of these elements, in the same method. Most of those were relaxed by a learned potential and then loosely by DFT, which in a few left the potential's cell as it was.", "The energies of the metals with a U, and of O₂, F₂ and Cl₂, each have a shift that is fitted to measured formation enthalpies.", "A label such as V1 counts that element's sites, in the structure's order.", "The formation energy is relative to Co's fitted energy, V's fitted energy, black P (measured enthalpies usually start from red P or else from white P, which lies higher) and O₂'s fitted energy.", "In our tests on oxides, the gap in r²SCAN with a U missed measured ones by 0.5 eV on average, and was about as often too wide as too narrow.", "r²SCAN+U can choose the wrong magnetic order, or give one to a crystal that really has none.", "With a U, an order of the d orbitals can distort a crystal far more than it really does."], "caution": "Some of these results are doubtful; see the notes after them.", "structure": {"cell": {"a": 8.336, "b": 8.357, "c": 8.422, "alpha": 61.25, "beta": 61.32, "gamma": 61.62}, "sites": [["Co", "1a", 0, 0, 0], ["V", "1a", 0.1456, 0.1394, 0.1413], ["V", "1a", 0.2898, 0.2799, 0.2832], ["V", "1a", 0.5006, 0.4972, 0.4974], ["V", "1a", 0.6451, 0.638, 0.6404], ["V", "1a", 0.7911, 0.7834, 0.7855], ["P", "1a", 0.1003, 0.3925, 0.6862], ["P", "1a", 0.1924, 0.8915, 0.5978], ["P", "1a", 0.3975, 0.6855, 0.0994], ["P", "1a", 0.5997, 0.1846, 0.891], ["P", "1a", 0.6911, 0.0972, 0.395], ["P", "1a", 0.8975, 0.5938, 0.1853], ["O", "1a", 0.0317, 0.8204, 0.6422], ["O", "1a", 0.054, 0.3902, 0.1965], ["O", "1a", 0.0969, 0.2406, 0.8847], ["O", "1a", 0.1377, 0.326, 0.5315], ["O", "1a", 0.1661, 0.9543, 0.7483], ["O", "1a", 0.2014, 0.0494, 0.3962], ["O", "1a", 0.2441, 0.8851, 0.0961], ["O", "1a", 0.2579, 0.4749, 0.6309], ["O", "1a", 0.3286, 0.5292, 0.1368], ["O", "1a", 0.3939, 0.7315, 0.5682], ["O", "1a", 0.3962, 0.1916, 0.048], ["O", "1a", 0.4782, 0.6307, 0.2551], ["O", "1a", 0.5379, 0.1341, 0.3234], ["O", "1a", 0.5557, 0.7049, 0.8988], ["O", "1a", 0.572, 0.3861, 0.7315], ["O", "1a", 0.6346, 0.2537, 0.4751], ["O", "1a", 0.6479, 0.0238, 0.8214], ["O", "1a", 0.7114, 0.8952, 0.5515], ["O", "1a", 0.7369, 0.5667, 0.3862], ["O", "1a", 0.7481, 0.1604, 0.9576], ["O", "1a", 0.8283, 0.6384, 0.0257], ["O", "1a", 0.8911, 0.0968, 0.2407], ["O", "1a", 0.8981, 0.5522, 0.7058], ["O", "1a", 0.9645, 0.7441, 0.1577]], "relaxed_in": "r²SCAN+U (U = 2.3 eV on Co and 1 eV on V)", "before_relaxation": {"source": "a calculated one from the Materials Project", "space_group": "R3", "cell": {"a": 8.654, "c": 20.749}, "sites": [["Co", "3a", 0, 0, 0], ["V", "3a", 0, 0, 0.1433], ["V", "3a", 0, 0, 0.288], ["V", "3a", 0, 0, 0.5009], ["V", "3a", 0, 0, 0.6454], ["V", "3a", 0, 0, 0.7906], ["P", "9b", 0, 0.2944, 0.3966], ["P", "9b", 0.0003, 0.7055, 0.8958], ["O", "9b", 0.0039, 0.7968, 0.9576], ["O", "9b", 0.0119, 0.8342, 0.5665], ["O", "9b", 0.016, 0.1978, 0.457], ["O", "9b", 0.0194, 0.1873, 0.0752], ["O", "9b", 0.1371, 0.4676, 0.0023], ["O", "9b", 0.1473, 0.6757, 0.5014], ["O", "9b", 0.167, 0.6832, 0.8837], ["O", "9b", 0.1696, 0.4868, 0.3906]]}}, "values": {"formation_energy_eV_per_atom": -2.428, "energy_above_hull_meV_per_atom": 63, "band_gap_eV": 0.23, "gap_is_direct": true, "least_direct_gap_eV": 0.23, "density_g_per_cm3": 3.43, "volume_Å3_per_atom": 11.88, "magnetic_order": "ferrimagnetic", "kind_of_order_is_decided_in_this_method": true, "net_moment_μB_per_formula_unit": 0.0, "dimensions_of_bonding": 3, "is_polar": true, "nearest_neighbours_Å": {"P–O": 1.48, "V–O": 1.83, "Co–O": 1.98}, "neighbours": {"Co": "6 O at 1.98 to 2.17 Å [CoO₆ octahedron, angles 75 to 102°]", "V1": "6 O at 2.01 to 2.11 Å [VO₆ octahedron, angles 75 to 102°]", "V2": "6 O at 1.94 to 2.09 Å [VO₆ octahedron, angles 76 to 98°]", "V3": "6 O at 1.83 to 1.99 Å [VO₆ octahedron, angles 80 to 99°]", "V4": "6 O at 2.14 to 2.20 Å", "V5": "6 O at 1.87 to 2.02 Å [VO₆ octahedron, angles 78 to 99°]", "P1, P2, P3, P4, P5 and P6": "4 O at 1.48 to 1.57 Å", "O1, O4, O8, O9, O12, O13, O16, O17 and O21": "1 P at 1.50 to 1.54 Å and 1 V at 1.83 to 1.97 Å (P–O–V 152 to 154°)", "O2, O6, O10, O11, O14, O15, O18, O19 and O23": "1 P at 1.56 to 1.57 Å and 2 V at 1.97 to 2.20 Å", "O3, O7 and O22": "1 P at 1.53 to 1.55 Å, 1 V at 2.01 to 2.08 Å and 1 Co at 2.13 to 2.17 Å", "O5, O20 and O24": "1 P at 1.48 Å and 1 Co at 1.98 to 2.00 Å (P–O–Co 147 to 148°)"}, "shortest_distances_of_other_pairs_Å": {"Co–V": 2.88, "V–V": 2.88}, "lowest_mixture_of_other_formulas": [{"formula": "VPO4", "space_group": "Cmcm", "share_of_atoms": 0.667, "formation_energy_eV_per_atom": -2.574, "structure_is_from": "the Materials Project"}, {"formula": "Co(VO)2(PO4)2", "space_group": "P2_1/c", "share_of_atoms": 0.139, "formation_energy_eV_per_atom": -2.382, "structure_is_from": "the Materials Project"}, {"formula": "Co2P2O7", "space_group": "P2_1/c", "share_of_atoms": 0.102, "formation_energy_eV_per_atom": -2.133, "structure_is_from": "the Materials Project"}, {"formula": "VP2O7", "space_group": "P-1", "share_of_atoms": 0.093, "formation_energy_eV_per_atom": -2.462, "structure_is_from": "Alexandria"}], "energy_above_that_mixture_meV_per_atom": 63}, "notes_on_the_results": {"notes": ["The crystal's structure is within 0.1 Å of space group R3.", "The crystal's relaxation began in space group R3 with 36 atoms in the primitive cell, and didn't keep that symmetry.", "Through its 6 O, Co shares a face with 1 V, and corners with 6 P. Through its 6 O, V1 shares faces with 1 Co and 1 V, and corners with 6 P. Through their 6 O, V2, V3 and V5 each share a face with 1 V, and corners with 6 P. Through its 6 O, V4 shares faces with 2 V, and corners with 6 P. Through its 4 O, each P shares corners with 1 Co and 5 V.", "No other structure of this formula was found to lie lower.", "Occupations of the d shells' natural orbitals, out of 1 for each spin, with U = 2.3 eV on Co and 1 eV on V: Co, majority 1.00 × 3, 0.99 × 2 and minority 0.99 × 2, 0.10, 0.09, 0.04; V1, majority 0.99, 0.98, 0.23, 0.20, 0.13 and minority 0.19, 0.18, 0.09, 0.07, 0.06; V2, majority 0.98, 0.97, 0.23, 0.21, 0.14 and minority 0.20, 0.19, 0.10, 0.07 × 2; V3, majority 0.98, 0.31, 0.30, 0.23, 0.22 and minority 0.28, 0.27, 0.19 × 2, 0.12. Other sites are left out.", "The electrons with a U may settle in several states, and this is the lowest that a search found in this cell. The orbitals with a U have less symmetry than the starting structure, and the atoms were free to follow.", "The band gap is direct, at a point near k = (0.6, −0.01, 0.39). Both edges of the gap belong to the spin of the negative moments. The valence bands are as high at the zone-boundary point k = (0.5, 0, 0.5), to within 0.01 eV. The conduction bands are as low at the zone-boundary point k = (0, 0, 0.5), to within 0.01 eV. Here k is in the reciprocal axes of the conventional cell."]}, "run_times": {"relaxation_and_ground_state": ["The learned potential PET-OMat, first guess at the structure, which DFT may not use (36 atoms): 10 s on 4 vCPUs (Intel Xeon).", "r²SCAN+U single point, 58 runs (spin-polarised): from 28 s to 12 min (both of those: 36 atoms, 3×3×3 k-mesh) on 16 vCPUs, summing to 2.5 h.", "r²SCAN+U search for the lowest filling of the orbitals, 3 runs (36 atoms, spin-polarised, light settings): from 92 s (8 k-points) to 36 min (9 k-points) on 4 vCPUs (AMD EPYC), summing to 62 min.", "r²SCAN+U single point, 46 runs: from 24 s (36 atoms, 3×3×3 k-mesh, spin-polarised, light settings) to 8.9 min (72 atoms, 96 k-points, spin-polarised) on 16 vCPUs (AMD EPYC), summing to 88 min.", "r²SCAN+U relaxation, 12 runs (spin-polarised): from 2.4 min (36 atoms, 50 k-points, 12 steps) to 13 min (72 atoms, 24 k-points, 21 steps) on 16 vCPUs (AMD EPYC), summing to 79 min.", "r²SCAN+U single point with band energies, 2 runs (36 atoms, 192 k-points, spin-polarised): 2.7 min (bands at 47 k-points) and 5.7 min (bands at 230 k-points) on 16 vCPUs.", "Together these used 90 vCPU-hours."]}}